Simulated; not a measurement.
{"formula": "CuOF2", "space_group": "C2/m", "property": "band gap and magnetic moments under pressure", "method": {"name": "r²SCAN+rVV10, from cells of slightly less and more volume with the shape and atoms relaxed, at 0 K", "program": "dft", "known_error": "In our tests of r²SCAN on nine mostly stiff crystals without moments, the gap's dE/d ln V was on average 1.0 eV from the measured one and its dE/dP 7 meV per GPa, though a soft crystal's error per GPa can be many times that, and those tests say nothing of a magnet's slopes."}, "notes": ["Its molecules, chains or layers are only weakly bound to one another, so the modulus, and any slope per GPa, is rough.", "The remaining notes are on the crystal's structure and ground state.", "Without a U, the gap in r²SCAN+rVV10 of a compound with moments on an open d shell can be several times too narrow.", "r²SCAN+rVV10 can choose the wrong magnetic order, or give one to a crystal that really has none."], "caution": "Some of these results are doubtful; see the notes after them.", "values": {"gap_slope_with_pressure_meV_per_GPa": null, "gap_slope_with_log_volume_eV": null, "least_direct_gap_slope_with_log_volume_eV": null, "log_moment_slope_with_log_volume": 0.08, "hydrostatic_bulk_modulus_GPa": 19.7}, "structure": {"cell": {"a": 6.237, "b": 2.897, "c": 11.504, "beta": 106.7}, "sites": [["Cu", "4i", 0.1973, 0, 0.3273], ["O", "4i", 0.0384, 0, 0.9576], ["F", "4i", 0.2127, 0, 0.7562], ["F", "4i", 0.3982, 0, 0.591]], "relaxed_in": "r²SCAN+rVV10", "starting_structure": "a calculated one from the Alexandria database"}, "ground_state": {"method": "r²SCAN+rVV10", "program": "dft", "energy_above_hull_meV_per_atom": 63, "band_gap_eV": 1.29, "magnetic_order": "antiferromagnetic"}, "notes_on_the_results": {"notes": ["With 2% less and more volume (steps of 0.02 in ln V), and the shape and atoms relaxed, in the same magnetic order, the pressure changes by +0.44 and −0.35 GPa, which is a bulk modulus of 19.7 GPa. Each 1% of volume changes a by −0.06%, b by 0.04% and c by 0.84%, and the angles too.", "The r²SCAN+rVV10 gap changes by −27 meV when squeezed and by +36 meV when stretched. Those make no single slope. The squeezed side alone gives a dE/d ln V of 1.34 eV and the stretched side 1.78, and neither counts as a result.", "The least direct gap changes by −27 meV when squeezed and by +36 meV when stretched. Those make no single slope. The squeezed side alone gives a dE/d ln V of 1.33 eV and the stretched side 1.80, and neither counts as a result.", "The integral of the spin density's size, which is 0.49 μB per atom, changes by −0.17% when squeezed and by +0.16% when stretched, so d ln m/d ln V is 0.08.", "The remaining notes are on the crystal's structure and ground state.", "The crystal's relaxation moved far from the starting structure.", "In its magnetic order, a distortion strains the crystal by up to 0.3% and shifts atoms by up to 0.02 Å, which is averaged out in the structure that is given."]}, "run_times": {"this_property": ["r²SCAN+rVV10 relaxation in a fixed cell, 11 runs (16 atoms, 216 k-points, spin-polarised): from 23 s (1 step) to 46 s (5 steps) on 16 vCPUs (AMD EPYC), summing to 6.9 min.", "r²SCAN+rVV10 single point with band energies, 3 runs (16 atoms, 216 k-points, spin-polarised): from 16 s (bands at 81 k-points) to 24 s (bands at 68 k-points) on 16 vCPUs (AMD EPYC), summing to 61 s.", "Together these used 2.1 vCPU-hours."]}}